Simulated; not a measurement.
{"formula": "EuAg2Al3", "space_group": "P6/mmm", "property": "relaxed structure and formation energy", "method": {"name": "r²SCAN", "program": "dft", "known_error": "On alloys and other crystals with few anions or none in our tests, it missed measured formation enthalpies by 0.05 eV per atom and volumes by 1.5% on average. Its competing phases and elements may have used any of our builds. Put on one zero, their energies agreed within 0.13 meV per atom in nine of ten, but about one magnetic run in fifty ended in another state."}, "notes": ["A learned potential took the relaxation's first steps, and DFT finished it. No distortion of lower symmetry was looked for, except any that an order of spins or orbitals brings, so the crystal may be unstable against one.", "The hull is built from a list of measured and predicted phases of these elements, in the same method. Most of those were relaxed by a learned potential and then loosely by DFT, which in a few left the potential's cell as it was.", "In our tests the cohesive energies of 22 transition metals missed by 0.4 eV per atom on average, and a compound carries its elements' errors in proportion.", "The states at the Fermi level are averaged over about 0.1 eV.", "Our list of phases has no other structure of this formula, so none was compared.", "The relaxed crystal is itself among the listed phases, one from the Materials Project.", "r²SCAN puts Eu's filled 4f levels too high, which narrows the gap of a compound of divalent Eu or closes it, and its volume can be 5% too small.", "r²SCAN can choose the wrong magnetic order in a metal."], "structure": {"cell": {"a": 5.565, "c": 4.38}, "sites": [["Eu", "1a", 0, 0, 0], ["Ag", "2c", "1/3", "2/3", 0], ["Al", "3g", 0.5, 0, 0.5]], "relaxed_in": "r²SCAN", "before_relaxation": {"source": "a calculated one from the Materials Project", "space_group": "P6/mmm", "cell": {"a": 5.562, "c": 4.395}, "sites": [["Eu", "1a", 0, 0, 0], ["Ag", "2c", "1/3", "2/3", 0], ["Al", "3g", 0.5, 0, 0.5]]}}, "values": {"formation_energy_eV_per_atom": -0.348, "energy_above_hull_meV_per_atom": 0, "cohesive_energy_eV_per_atom": 3.46, "band_gap_eV": 0.0, "states_at_fermi_level_per_eV_per_atom": 0.39, "unenhanced_sommerfeld_coefficient_mJ_per_K2_per_mol_of_atoms": 0.92, "density_g_per_cm3": 6.34, "volume_Å3_per_atom": 19.58, "magnetic_order": "antiferromagnetic", "kind_of_order_is_decided_in_this_method": true, "net_moment_μB_per_formula_unit": 0.0, "dimensions_of_bonding": 3, "is_polar": false, "nearest_neighbours_Å": {"Ag–Al": 2.72, "Eu–Ag": 3.21}, "neighbours": {"Eu": "6 Ag at 3.21 Å and 12 Al at 3.54 Å", "Ag": "6 Al at 2.72 Å, 3 Eu at 3.21 Å and 3 Ag at 3.21 Å", "Al": "4 Ag at 2.72 Å, 4 Al at 2.78 Å and 4 Eu at 3.54 Å [icosahedron]"}, "lowest_mixture_of_other_formulas": [{"formula": "Eu2Ag5Al5", "space_group": "Pmmm", "share_of_atoms": 0.5, "formation_energy_eV_per_atom": -0.32, "structure_is_from": "the Materials Project"}, {"formula": "EuAgAl3", "space_group": "I4mm", "share_of_atoms": 0.365, "formation_energy_eV_per_atom": -0.356, "structure_is_by_analogy": true}, {"formula": "EuAg5Al7", "space_group": "Imm2", "share_of_atoms": 0.135, "formation_energy_eV_per_atom": -0.178, "structure_is_by_analogy": true}], "energy_above_that_mixture_meV_per_atom": -34}, "notes_on_the_results": {"notes": ["The formation energy is relative to distorted bcc Eu (antiferromagnetic in r²SCAN), fcc Ag and fcc Al."]}, "run_times": {"relaxation_and_ground_state": ["The learned potential PET-OMat, first guess at the structure, which DFT may not use (6 atoms): 13 s on 4 vCPUs (AMD EPYC).", "r²SCAN single point, 5 runs (spin-polarised): from 7 s (6 atoms, 96 k-points) to 21 s (6 atoms, 891 k-points) on 4 vCPUs (Intel Xeon), summing to 70 s.", "r²SCAN single point, 3 runs (12 atoms, spin-polarised): from 11 s (192 k-points, light settings) to 21 s (486 k-points) on 16 vCPUs (Intel Xeon), summing to 47 s.", "r²SCAN relaxation (6 atoms, 441 k-points, spin-polarised, 4 steps): 11 s on 16 vCPUs (Intel Xeon).", "r²SCAN single point with band energies (12 atoms, 486 k-points, bands at 95 k-points, spin-polarised): 15 s on 16 vCPUs (Intel Xeon).", "Together these used 25 vCPU-minutes."]}}